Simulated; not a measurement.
{"step": "TiCpCl3* → TiCl3* + (Cp)*", "abbreviations": {"Cp": "cyclopentadienyl, C5H5"}, "face": "C54-TiSi₂(111)", "about": "Part of a network of reactions for the thermal atomic layer deposition of TiSi2 on itself. The slab was cut from the crystal at rev-vdW-DF2's lattice (a = 4.805, b = 8.267, c = 8.541 Å), and is 6.9 Å thick, with its lowest 42% of atoms held and Si outermost. In rev-vdW-DF2 it had the lowest surface energy of 26 endings of 9 low-index faces that aren't polar, each in its smallest cell, at chemical potentials midway between those of the film's equilibria with its two neighbouring solids. In rev-vdW-DF2's tests of this slab with Cl, CO and an adatom, a finer k-mesh than the energies' moved an energy of adsorption by up to 0.01 eV (1.1%), a wider cell (where the site was the same) by 0.006 eV (0.5%), and more held layers by 0.04 eV (3.5%), where the percentages are of those energies' mean size. The film is taken to be this form of the crystal, though it may grow in another, or be amorphous.", "method": "Plane-wave PAW DFT in our DFT code. rev-vdW-DF2 made the structures and vibrations, from starts that learned potentials proposed, and r²SCAN+rVV10, optB88-vdW and RPBE are single points on those structures. optB88-vdW is close kin to rev-vdW-DF2, so their agreement shows little, and RPBE has no dispersion, so it binds large fragments too weakly. A star marks what is adsorbed. Each fragment is alone in its cell on a clean face, where a film that grows is crowded and rough. Energies are electronic, with no zero-point energy unless they say so. The slab is Ti24Si48, with its lowest 30 atoms held, in a cell of 1.36 nm² by 25 Å, with a dipole correction. Its k-mesh is 2×2 shifted for structures and 3×3 for energies, which are extrapolated from a Gaussian smearing of 0.2 eV. Each energy had a search for lower electronic states. rev-vdW-DF2's also tested for a magnet, and the other methods have spin only where it found one. Wavenumbers are with the slab held still, so by the reduced mass the stretch of a bond to one of its atoms is too low, by up to about half where that atom is much the lighter. Reactants and products are each at their lowest found, and apart, from runs that aren't among those timed here. For a metal complex that any cycle doses, a whole silane, H2, O2, O3 and N2O, that is only among the forms in which it lands from the gas. Free molecules and solids were relaxed in rev-vdW-DF2 too, in cells and meshes of their own, and each method has one cutoff for them and the slab. Atoms count as bonded within 1.22 times the sum of their covalent radii plus 0.1 Å, and hollows of different stacking aren't told apart.", "search": "The learned potential PET-MAD began 32 scans, and refined the lowest, which it also tried at 24 other places. Another learned potential climbed from 32 copies of the lowest tops. DFT tried 3 of the lowest paths, and a lower one may exist. Moves between sites and conformers are taken to be faster than the step. One calculator jumped between all these structures, which is the likely cause of any warning on its trajectory's energy.", "known_errors": ["Against 15 barriers of small molecules on Ru, Rh, Ir and NiAl, derived from measurements (three are those of functionals that match molecular beams, one of them RPBE), the mean absolute error was 0.41 eV (46% of the mean size) in rev-vdW-DF2, 0.50 (55%) in r²SCAN+rVV10, 0.35 (39%) in optB88-vdW and 0.16 (18%) in RPBE. On average rev-vdW-DF2 put the 7 from the gas 0.56 eV (77%) too low, the 5 splittings on the surface 0.29 eV (31%) too low and the 3 recombinations 0.28 eV (22%) too high. In rev-vdW-DF2, 29 differences between them of over 0.2 eV (0.87 on average) were 58% off, and 86% had the right sign. So rev-vdW-DF2 missed our pass mark (0.2 eV and 25%, with differences under 50% off and 85% right in sign). RPBE met it. Trends between faces are barely tested. No measured case had a halogen, a precursor or a large ligand, or was on Mo or a silicide.", "In all 26 whole reactions that were checked against tabulated enthalpies (of metal halides, carbonyls and RuO₄), all four methods put the way from the gaseous precursor to the film too far uphill, by a mean 1.6 to 1.9 eV a molecule (47% to 57% of the mean size). Their spread doesn't show this error, and how it's shared among the steps is unknown.", "A random 162 steps were searched again on PET-MAD alone, about three times as hard and from another seed. In rev-vdW-DF2 its top was over 0.1 eV lower (about 14% of a typical barrier) in 24, and that much higher in 11. Only 10 of the lower ones were converged saddles that lead to the products, and those were at most 0.5 eV lower.", "As a test of the program alone, VASP made r²SCAN+rVV10 single points on the same structures for 1099 steps of smaller fragments without spin. Its barriers differed from our DFT code's by a mean 0.004 eV (0.6% of their mean size), and by at most 0.03."], "outcome": "The top is a saddle that was converged on DFT's forces, with a negative curvature along its mode. DFT relaxations from its two sides gave the structures before and after it. Those could stop at 0.05 eV/Å, so either may be a shelf and no true minimum. It's the highest point of a path of several stages, not all of which DFT followed.", "top_above_the_reactants_eV": {"rev-vdW-DF2": 0.93, "r²SCAN+rVV10": 1.06, "optB88-vdW": 1.06, "RPBE": 1.73, "range": "0.80 eV, 67% of their mean size (0.13 eV without RPBE)"}, "top_above_the_free_molecule_eV": {"rev-vdW-DF2": 0.34, "r²SCAN+rVV10": 0.46, "optB88-vdW": 0.34, "RPBE": 2.1, "range": "1.76 eV, 217% of their mean size (0.12 eV without RPBE)", "signs": "agree"}, "reaction_energy_eV": {"rev-vdW-DF2": 0.12, "r²SCAN+rVV10": 0.23, "optB88-vdW": 0.07, "RPBE": 0.45, "range": "0.38 eV, 175% of their mean size (0.16 eV without RPBE)", "signs": "agree"}, "rates": {"about": "By transition-state theory, at kT/h over the highest in free energy of the top and the two sides, with no tunnelling, diffusion or count of equivalent paths. Where two fragments meet, a constant is per site, and is to be multiplied by both coverages. The adsorbate's atoms vibrate harmonically on a rigid slab, with imaginary modes and those under 50 cm⁻¹ raised to that, which understates the entropy of what is loosely bound.", "°C": [200, 300, 400], "forward": {"rev-vdW-DF2_zero_point_change_to_the_top_eV": -0.07, "rev-vdW-DF2_prefactor_over_the_top_at_300_°C_per_s": "5.3e+11", "log10_rate_constant_per_s": {"rev-vdW-DF2": [2.5, 4.1, 5.3], "r²SCAN+rVV10": [1.2, 3.1, 4.4], "optB88-vdW": [1.1, 3.0, 4.3], "RPBE": [-6.0, -2.9, -0.7], "range": [8.5, 7.0, 6.0], "range_without_RPBE": [1.4, 1.1, 1.0]}}, "backward": {"rev-vdW-DF2_zero_point_change_to_the_top_eV": -0.05, "rev-vdW-DF2_prefactor_over_the_top_at_300_°C_per_s": "6.4e+11", "log10_rate_constant_per_s": {"rev-vdW-DF2": [3.7, 5.1, 6.1], "r²SCAN+rVV10": [3.6, 5.0, 6.1], "optB88-vdW": [1.7, 3.5, 4.8], "RPBE": [-1.3, 1.0, 2.6], "range": [5.0, 4.1, 3.5], "range_without_RPBE": [2.0, 1.6, 1.3]}}, "from_the_gas": {"about": "Of an ideal gas that is trapped at every collision, and then either leaves or takes this step, on 15 sites a nm².", "collisions_per_site_and_s_at_10_Pa": [5500.0, 5000.0, 4600.0], "log10_chance_per_collision": {"rev-vdW-DF2": [-8.8, -8.1, -7.6], "r²SCAN+rVV10": [-10.2, -9.2, -8.5], "optB88-vdW": [-8.9, -8.2, -7.6], "RPBE": [-27.6, -23.6, -20.7], "range": [18.8, 15.5, 13.1], "range_without_RPBE": [1.4, 1.1, 0.9]}}}, "in_rev-vdW-DF2": {"apart": {"TiCpCl3*": "no bond to the slab", "TiCl3*": "Ti to 2 Si and 1 Ti", "(Cp)*": "C to 1 Ti (×5)"}, "along_the_path": {"before": {"eV_against_the_top_on_the_structures_mesh": -0.12, "parting_Ti1–C4_Å": 2.35, "bonded": "Ti to 2 Si and 1 Ti; C to 1 Si; Cl to 1 Ti (×2)"}, "top": {"eV_against_the_top_on_the_structures_mesh": 0.0, "parting_Ti1–C4_Å": 2.9, "bonded": "Ti to 1 Si and 3 Ti; C to 1 Si; Cl to 1 Ti (×2)"}, "after": {"eV_against_the_top_on_the_structures_mesh": -0.31, "parting_Ti1–C4_Å": 4.57, "bonded": "Ti to 4 Si and 2 Ti; C to 1 Si; Cl to 1 Ti (×2)"}}, "at_the_top": {"bonds_to_the_slab_Å": {"Ti1–Si(s)": [2.46], "Ti1–Ti(s)": [3.18, 3.27, 3.36], "C6–Si(s)": [2.09], "Cl12–Ti(s)": [2.63], "Cl14–Ti(s)": [2.61]}, "own_bonds_Å": {"C2–C4": 1.39, "C4–C6": 1.46, "C6–C8": 1.46, "C2–C10": 1.42, "C8–C10": 1.39, "Ti1–Cl12": 2.36, "Ti1–Cl13": 2.28, "Ti1–Cl14": 2.42}, "bader_charge_e": -0.82, "bader_charges_e": {"Ti1": 1.51, "C2": -0.02, "C4": -0.12, "C6": -0.4, "C8": -0.11, "C10": -0.03, "Cl12": -0.64, "Cl13": -0.59, "Cl14": -0.64}, "work_function_eV": {"clean": 4.68, "with_it": 4.61}, "d_band_centre_of_the_bonded_atoms_when_clean_eV": 1.1, "largest_move_of_a_slab_atom_Å": 0.33, "wavenumbers_cm-1": "75i 47 60 72 75 98 107 126 139 150 162 170 183 205 239 259 312 361 569 587 702 742 795 806 817 854 900 965 981 1049 1055 1100 1221 1295 1357 1393 1464 3052 3063 3084 3121 3141", "structure_Å": "Ti1 0.00 0.00 1.28; C2 2.26 2.58 2.85; H3 1.45 3.22 3.20; C4 2.21 1.20 2.73; H5 1.47 0.55 3.20; C6 3.47 0.74 2.16; H7 3.89 -0.25 2.37; C8 4.30 1.93 2.05; H9 5.35 1.93 1.77; C10 3.54 3.03 2.43; H11 3.87 4.07 2.42; Cl12 -0.91 2.12 1.81; Cl13 -1.65 -1.12 2.38; Cl14 1.60 -1.76 1.75; Ti(s) -1.19 -0.87 -1.73; Ti(s) 1.78 -1.56 -0.84; Ti(s) -1.27 2.19 -0.80; Si(s) 0.79 0.76 -0.93; Si(s) 3.07 0.57 0.11"}}, "notes": ["TiCpCl3* is taken as it lands from the gas, with no full bond from its Ti to the slab. A form with one may be much lower, and may be the one in which it lands on another face.", "In RPBE the reactant lies above the free molecule at this structure, so that method's rates here mean little."], "notes_on_the_results": {"doubts": ["(Cp)* moves an atom of the slab by 1.39 Å, so it doesn't simply lie on the face as that was cut."]}, "run_times": ["a search for a fragment's poses with the learned potential PET-MAD (86 atoms): 881 s on 16 vCPUs (AMD EPYC).", "a search for a step's saddles with the learned potential PET-MAD (86 atoms): 2,396 s on 16 vCPUs (AMD EPYC).", "rev-vdW-DF2 search for a saddle and its ends in our DFT code, with the learned potential PET-MAD choosing the steps, 2 runs (86 atoms): 592 to 1,033 s each on 16 vCPUs (AMD EPYC).", "rev-vdW-DF2 relaxation of a slab in our DFT code (72 atoms): 25 s on 16 vCPUs (AMD EPYC).", "rev-vdW-DF2 single point on a slab in our DFT code, with a search for lower electronic states, 3 runs (72 to 86 atoms): 14 to 272 s each on 16 vCPUs (AMD EPYC).", "r²SCAN+rVV10 single point on a slab in our DFT code, with a search for lower electronic states, 2 runs (72 to 86 atoms): 85 to 157 s each on 16 vCPUs (AMD EPYC).", "optB88-vdW single point on a slab in our DFT code, with a search for lower electronic states, 2 runs (72 to 86 atoms): 27 to 48 s each on 16 vCPUs (AMD EPYC).", "RPBE single point on a slab in our DFT code, with a search for lower electronic states, 2 runs (72 to 86 atoms): 19 to 82 s each on 16 vCPUs (AMD EPYC, Intel Xeon).", "searches for saddles and their ends with a learned potential, and not DFT (86 atoms): 43 s on one shared H100.", "rev-vdW-DF2 force constants of an adsorbate by finite differences in our DFT code, 3 runs (86 atoms): 281 to 602 s each on 16 vCPUs (AMD EPYC)."]}